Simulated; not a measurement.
{"formula": "Y4RuGa", "space_group": "C2/c", "property": "electric field gradients and quadrupole couplings", "method": {"name": "r²SCAN", "program": "dft", "known_error": "In our tests on 74 crystals, none a known magnet or with a U, 83 quadrupole couplings lay typically 10% from the measured ones, but small ones can be far off, and in four salts with nearly degenerate d orbitals Fe's Mössbauer splittings were mostly 1.6 to 3 times too large."}, "notes": ["The gradients are for atoms at rest. Vzz is the tensor's principal value of largest size. A coupling is the size of eQVzz/h, for the isotope's tabulated quadrupole moment Q (Stone, IAEA, INDC(NDS)-0833, 2021). A site's number counts its element's sites in the structure's order.", "The gradients are those of the magnetic state, whose order, uneven filling of the orbitals or slight distortion can give a site a gradient or an asymmetry that the structure's symmetry forbids. Where it makes a site's atoms differ, the largest is given. An NQR line leaves out the hyperfine field of that order, which would split it."], "caution": "Some of these results are doubtful; see the notes after them.", "structure": {"cell": {"a": 8.944, "b": 13.291, "c": 6.269, "beta": 121.43}, "sites": [["Y", "8f", 0.1214, 0.1779, 0.0909], ["Y", "8f", 0.212, 0.4367, 0.2996], ["Ru", "4e", 0, 1.0005, 0.25], ["Ga", "4e", 0, 0.6325, 0.25]], "relaxed_in": "r²SCAN", "starting_structure": "a calculated one from the Alexandria database"}, "values": {"sites": {"Y1": {"Vzz_1e21_V_per_m2": -4.47, "asymmetry": 0.36}, "Y2": {"Vzz_1e21_V_per_m2": 5.81, "asymmetry": 0.84}, "Ru": {"Vzz_1e21_V_per_m2": -13.5, "asymmetry": 0.66, "isotope": "101Ru", "quadrupole_coupling_size_MHz": 150, "highest_NQR_line_MHz": 42.0}, "Ga": {"Vzz_1e21_V_per_m2": 6.72, "asymmetry": 0.1, "Vzz_axis": "at 60° to its shortest bond (to Y)", "isotope": "69Ga", "quadrupole_coupling_size_MHz": 27.8, "highest_NQR_line_MHz": 13.9}}}, "ground_state": {"method": "r²SCAN", "program": "dft", "energy_above_hull_meV_per_atom": 53, "magnetic_order": "ferromagnetic", "kind_of_order_is_decided_in_this_method": false}, "notes_on_the_results": {"notes": ["By Löwdin's projections, Ga's p orbital along the axis of Vzz holds 0.88 electrons, and the two across it 0.96 each on average. These counts move charge from anions to cations, so they compare only between sites with like neighbours, and to about 0.03 electron. In our tests an imbalance of under 0.2 electron followed the gradient poorly.", "At Y1, Y2 and Ru, a coarser mesh of k-points may change the gradient by up to a quarter, or by 0.04 × 10²¹ V/m² where it is small.", "Where the asymmetry is near 1, Vzz's sign and axis say little.", "The remaining notes are on the crystal's structure and ground state.", "The magnetic order is undecided, since the lowest states are too close to rank with confidence. DFT often gives a metal weak moments that the real one lacks, so this one's may not be real."]}, "run_times": {"this_property": ["r²SCAN single point with electric field gradients, 2 runs (12 atoms, spin-polarised): 46 s (288 k-points) and 86 s (640 k-points) on 16 vCPUs (AMD EPYC).", "r²SCAN single point (12 atoms, 288 k-points, spin-polarised): 80 s on 16 vCPUs (AMD EPYC).", "Together these used 57 vCPU-minutes."]}}